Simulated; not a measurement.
{"formula": "Cu2HfTe2Se", "space_group": "C2/m", "property": "electric field gradients and quadrupole couplings", "method": {"name": "r²SCAN", "program": "dft", "known_error": "In our tests on 74 crystals, 83 quadrupole couplings of various elements lay typically 10% from the measured ones, and within 25% four times in five, though small ones can be far off."}, "notes": ["The gradients are for atoms at rest. Vzz is the tensor's principal value of largest size. A coupling is the size of eQVzz/h, for the isotope's tabulated quadrupole moment Q (Stone, IAEA, INDC(NDS)-0833, 2021). A site's number counts its element's sites in the structure's order.", "Spin–orbit coupling is left out, which can move the gradients at and beside Hf and Te. In our tests it moved some heavy elements' by next to nothing, and Bi's in Bi₂Se₃ by over half.", "The remaining notes are on the crystal's structure and ground state.", "The ground state's two gaps alone don't show whether spin–orbit coupling has inverted the bands.", "r²SCAN puts Cu's and Ag's filled d levels too high, so such a compound's gap is typically 0.6 to 1.1 eV too narrow, and can close."], "caution": "Some of these results are doubtful; see the notes after them.", "values": {"sites": {"Cu1": {"Vzz_1e21_V_per_m2": 3.39, "asymmetry": 0.28, "Vzz_axis": "at 83° to its shortest bond (to Se)", "isotope": "63Cu", "quadrupole_coupling_size_MHz": 18.0, "highest_NQR_line_MHz": 9.12}, "Cu2": {"Vzz_1e21_V_per_m2": -2.96, "asymmetry": 0.92, "Vzz_axis": "towards a neighbouring Se", "isotope": "63Cu", "quadrupole_coupling_size_MHz": 15.7, "highest_NQR_line_MHz": 8.9}, "Hf": {"Vzz_1e21_V_per_m2": -14.4, "asymmetry": 0.01, "isotope": "177Hf", "quadrupole_coupling_size_MHz": 1175, "highest_NQR_line_MHz": 252}, "Te1": {"Vzz_1e21_V_per_m2": 15.9, "asymmetry": 0.6}, "Te2": {"Vzz_1e21_V_per_m2": -11.6, "asymmetry": 0.46}, "Se": {"Vzz_1e21_V_per_m2": -16.0, "asymmetry": 0.21}}}, "structure": {"cell": {"a": 20.429, "b": 4.021, "c": 7.226, "beta": 101.54}, "sites": [["Cu", "4i", 0.0511, 0, 0.1441], ["Cu", "4i", 0.2857, 0, 0.5787], ["Hf", "4i", 0.3557, 0, 0.9602], ["Te", "4i", 0.0741, 0, 0.8012], ["Te", "4i", 0.25, 0, 0.2158], ["Se", "4i", 0.4075, 0, 0.6716]], "relaxed_in": "r²SCAN", "starting_structure": "a calculated one from the Open Quantum Materials Database"}, "ground_state": {"method": "r²SCAN", "program": "dft", "energy_above_hull_meV_per_atom": 32, "magnetic_order": "none"}, "notes_on_the_results": {"notes": ["By Löwdin's projections, Cu1's d orbitals hold 9.76 electrons, and dxy + dx²−y² − (dxz + dyz)/2 − dz² is +0.05, with z along the axis of Vzz; Cu2's d orbitals hold 9.81 electrons, and dxy + dx²−y² − (dxz + dyz)/2 − dz² is −0.01, with z along the axis of Vzz. These counts move charge from anions to cations, so they compare only between sites with like neighbours, and to about 0.03 electron. A positive imbalance makes Vzz more positive, but uneven p orbitals, which aren't counted, often outweigh it.", "Where the asymmetry is near 1, Vzz's sign and axis say little."]}, "run_times": {"this_property": ["r²SCAN single point with electric field gradients (12 atoms, 135 k-points): 38 s on 4 vCPUs (AMD EPYC).", "r²SCAN single point (12 atoms, 135 k-points): 65 s on 4 vCPUs (AMD EPYC).", "Together these used 6.9 vCPU-minutes."]}}